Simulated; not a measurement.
{"material": "amorphous SiO₂/largely crystalline HfO₂ with an oxide layer of Sn, at 10.9×10¹⁴ cations/cm²", "family": "thinner and thicker dipole layers between amorphous silica and largely crystalline hafnia", "design": {"dopant": "Sn", "codopant": null, "share": 50, "cations": 12}, "added_cations_1e14_per_cm2": {"Sn": 10.88}, "method": "Learned potentials made this structure. NEP89 quenched the two films, and PET-MAD relaxed them, and then, with every mass set to 25 u, melted the middle of the stack at 5000 K, held it at 3200 K for 4.5 ps, cooled it to 1400 K in 9 ps and then to 100 K, and relaxed it. r²SCAN at 500 eV (PAW, Γ point, dipole correction) then relaxed it for up to 12 steps, towards 0.12 eV/Å. Atoms tagged 0 stayed where the potentials put them, and those tagged 2 moved as one body. The undoped stacks' and crystalline oxides' values were calculated beforehand in the DFT code, with the same PAW files. A threshold shift is the vacuum step of a blank, which is the same stack with a layer of HfO₂, less this stack's. The blank's layer has as many cations as this one. What HSE06 adds to the blank is taken from a blank with eight. No cell was tested for whether bonds still join the silica to the hafnia.", "check_against_measurements": "At this dose the method failed its check. With La, Al and Y, mean shifts from the blank were 0.37 V off, where predicting no shift gives 0.29, though the three came out in the measured order. From the stack with no layer, which wasn't the check's zero, they were 0.20 V off. The measured values were interpolated or scaled from other doses, and the other elements and quantities are unchecked at this one. No measured shift was compared for Sn.", "limits": "There is no silicon channel, gate metal or fixed charge, and the layer was put at the interface by hand. The potentials have no explicit long-range electrostatics. PET-MAD's energies favour large dipoles more than r²SCAN's do, so it probably exaggerates differences between layers. The slab's free faces can set its gap. The melt's height is fixed by an assumed volume for each oxide, which the added thickness mostly repeats.", "note": "This is one small glass. Its step scatters from glass to glass by 0.6 to 1.2 V, depending on the layer, so only the mean of many is a prediction. A state's shares are as the DFT code divides it among the atoms, and another division would give other shares.", "zero_of_the_shifts": "The blank only adds HfO₂ to HfO₂, which should shift nothing, yet its vacuum step lies 0.41 ± 0.05 V from that of the stack with no layer, for an unknown cause. So the zero of these shifts is unsure by about that much, and those from the blank were mostly more negative than the measured ones.", "threshold_shift_of_all_cells_V": {"mean": 0.073, "standard_error": 0.07, "cells": 122, "mean_from_the_stack_with_no_layer": 0.473}, "r2SCAN": {"vacuum_step_hafnia_less_silica_eV": -2.104, "slab_gap_eV": 2.441, "highest_filled_state_shares": {"Si": 0.03, "O": 0.96, "Hf": 0.0, "Sn": 0.01}, "lowest_empty_state_shares": {"Si": 0.01, "O": 0.61, "Hf": 0.04, "Sn": 0.34}, "threshold_shift_V": 0.789, "largest_force_left_eV_per_angstrom": 0.09, "dopants": {"Sn": {"effective_coordination_number": 5.27, "oxygen_bond_angstrom": 2.052, "share_of_its_oxygens_on_Si": 0.31, "share_of_its_oxygens_on_Hf": 0.54}}, "Si_O_Si_bridges": 42, "oxygens_on_one_Si": 12, "O_O_bonds": 0}, "structure_from_the_learned_potentials": {"cell_angstrom": [10.5, 10.5, 30.0], "elements": "Si Si Si Si O Si O O O O O O O O Si O Si O O O O Si Si O Si O Si Si O Si O Si O O Si O O Si Si O Si O O O Si O Si O O O O O O O O Si O O O Si O O O O O O Si O O O Si O O O O Hf Hf Hf O O Hf O Hf O Hf O O Hf O O Hf Hf O O Hf Hf O O Hf Hf O O O O Hf O O Hf O Hf O O Hf O O O O O O O Hf O O O O Hf Hf O O O O O Hf Hf O O O O O O O O Hf Hf O O Sn O O O Sn Sn O Sn O Sn Sn Sn O Sn O O Sn O O O Sn O O Sn O O O O O O Sn O O O", "tags": "101101010100101010011001100100000010100100011100110111110010110101011110122222222111122111122121111111221112212121212212111211212211122212122222111111111111111111111111111111111111", "positions_angstrom": [[1.788, 2.232, 12.567], [0.029, 0.477, 6.159], [5.543, 3.409, 12.339], [1.278, 1.248, 9.796], [0.359, 4.674, 5.52], [7.966, 2.483, 11.126], [9.82, 3.483, 7.542], [8.429, 10.011, 9.613], [0.684, 6.24, 7.729], [7.759, 10.185, 13.652], [0.181, 1.954, 5.508], [3.672, 9.9, 7.811], [6.527, 9.222, 11.279], [10.15, 7.222, 5.531], [4.354, 3.988, 9.479], [7.643, 7.976, 5.609], [10.285, 6.268, 9.134], [6.54, 6.491, 7.407], [8.519, 3.264, 5.239], [5.53, 1.969, 13.244], [2.002, 7.935, 11.671], [5.299, 6.483, 8.419], [2.772, 0.63, 7.21], [0.446, 5.261, 10.213], [6.969, 10.333, 10.217], [7.267, 3.893, 7.461], [9.726, 9.904, 8.68], [1.379, 4.005, 10.42], [4.418, 3.445, 7.91], [9.18, 8.419, 6.035], [9.658, 9.838, 5.36], [4.358, 3.107, 6.34], [4.987, 6.878, 5.328], [2.139, 1.494, 8.438], [9.154, 6.573, 13.742], [1.559, 10.446, 6.367], [2.011, 1.24, 11.285], [0.732, 6.16, 6.099], [6.57, 6.749, 5.818], [5.177, 7.935, 9.029], [3.713, 6.039, 5.991], [9.44, 8.628, 7.654], [3.912, 6.239, 7.595], [4.779, 3.198, 10.871], [4.562, 9.414, 9.083], [4.582, 7.705, 12.594], [8.556, 4.02, 8.416], [9.779, 0.637, 7.604], [4.947, 4.694, 13.144], [5.137, 1.521, 15.762], [2.232, 6.563, 5.598], [9.289, 1.765, 11.672], [5.322, 5.308, 9.523], [10.317, 9.446, 12.14], [9.097, 8.202, 20.326], [0.367, 8.002, 11.671], [7.074, 5.351, 5.168], [8.817, 5.601, 8.739], [8.319, 3.212, 9.746], [9.993, 3.36, 5.931], [10.312, 7.632, 10.098], [0.576, 2.71, 9.861], [3.708, 4.437, 5.643], [0.532, 10.307, 9.593], [3.584, 1.677, 6.251], [7.14, 3.559, 12.043], [7.146, 3.866, 5.837], [2.778, 4.283, 9.676], [3.735, 9.403, 10.466], [5.842, 10.393, 9.051], [3.401, 8.715, 11.91], [5.812, 2.971, 5.606], [3.104, 0.472, 19.019], [0.615, 6.421, 24.779], [7.619, 6.42, 24.772], [4.118, 10.302, 23.301], [5.868, 2.466, 24.402], [7.618, 10.303, 23.303], [5.868, 3.937, 23.009], [9.37, 6.465, 22.816], [9.367, 2.466, 24.408], [7.656, 2.564, 20.295], [7.467, 9.251, 19.695], [6.146, 7.293, 14.818], [0.609, 8.867, 19.477], [5.869, 6.464, 22.816], [9.369, 3.937, 23.018], [4.376, 1.365, 17.632], [3.938, 6.856, 19.323], [7.29, 8.013, 17.81], [9.516, 1.542, 20.37], [7.618, 5.051, 23.299], [7.614, 3.614, 24.829], [0.619, 5.175, 21.229], [0.618, 5.053, 23.304], [4.004, 9.09, 19.503], [4.096, 10.31, 21.211], [0.594, 6.9, 19.521], [7.534, 3.669, 18.359], [1.308, 1.52, 15.543], [7.57, 5.43, 21.147], [10.238, 0.131, 15.153], [2.365, 1.217, 22.819], [2.367, 9.19, 23.018], [2.622, 1.34, 20.77], [8.767, 5.68, 18.834], [8.996, 0.129, 18.982], [0.616, 10.304, 23.305], [5.87, 1.214, 22.819], [5.728, 6.137, 20.582], [2.364, 6.468, 22.821], [5.519, 9.76, 14.576], [4.118, 5.052, 23.3], [0.572, 1.734, 13.545], [4.12, 6.418, 24.775], [2.672, 2.394, 17.098], [9.367, 9.188, 23.013], [4.119, 3.611, 24.827], [7.615, 0.087, 21.186], [5.869, 9.186, 23.012], [5.938, 1.51, 20.619], [1.021, 2.376, 20.074], [5.741, 2.495, 18.526], [0.617, 1.171, 24.78], [9.543, 3.05, 18.806], [9.446, 6.219, 20.642], [2.368, 2.465, 24.405], [0.539, 10.478, 20.934], [7.616, 8.862, 24.829], [0.615, 8.863, 24.83], [5.829, 0.005, 19.246], [4.053, 5.282, 21.236], [2.299, 6.257, 20.556], [2.367, 7.716, 24.406], [4.118, 8.86, 24.829], [0.618, 3.614, 24.832], [2.344, 8.34, 20.554], [7.618, 1.171, 24.778], [4.567, 9.733, 17.288], [4.117, 1.169, 24.774], [2.368, 3.938, 23.016], [9.367, 1.217, 22.822], [5.868, 7.714, 24.402], [9.367, 7.715, 24.402], [10.442, 6.924, 12.811], [8.487, 2.132, 14.219], [1.039, 3.167, 18.167], [2.711, 0.02, 15.536], [8.039, 4.982, 16.638], [2.802, 7.37, 14.789], [6.053, 8.651, 16.347], [4.13, 5.509, 17.754], [4.246, 4.841, 15.909], [6.534, 8.505, 13.083], [5.884, 8.121, 20.297], [4.136, 0.707, 14.074], [8.817, 6.815, 17.158], [9.436, 10.353, 16.967], [4.504, 7.352, 16.87], [6.965, 1.137, 14.99], [7.48, 10.233, 16.423], [10.0, 8.519, 17.621], [9.534, 0.449, 13.131], [2.827, 2.209, 13.858], [2.352, 4.794, 18.667], [4.188, 2.469, 20.788], [4.438, 6.185, 14.388], [1.658, 3.738, 12.015], [9.188, 7.284, 15.255], [2.954, 8.638, 16.294], [5.911, 5.13, 18.764], [0.516, 1.018, 17.418], [7.907, 7.124, 12.868], [0.339, 3.361, 16.137], [7.804, 2.48, 16.67], [9.203, 4.963, 13.945], [8.959, 3.692, 15.391], [6.908, 1.3, 10.852], [3.219, 9.958, 12.913], [2.185, 8.752, 18.091]]}, "structure_after_r2SCAN": {"cell_angstrom": [10.5, 10.5, 30.0], "elements": "Si Si Si Si O Si O O O O O O O O Si O Si O O O O Si Si O Si O Si Si O Si O Si O O Si O O Si Si O Si O O O Si O Si O O O O O O O O Si O O O Si O O O O O O Si O O O Si O O O O Hf Hf Hf O O Hf O Hf O Hf O O Hf O O Hf Hf O O Hf Hf O O Hf Hf O O O O Hf O O Hf O Hf O O Hf O O O O O O O Hf O O O O Hf Hf O O O O O Hf Hf O O O O O O O O Hf Hf O O Sn O O O Sn Sn O Sn O Sn Sn Sn O Sn O O Sn O O O Sn O O Sn O O O O O O Sn O O O", "tags": "101101010100101010011001100100000010100100011100110111110010110101011110122222222111122111122121111111221112212121212212111211212211122212122222111111111111111111111111111111111111", "positions_angstrom": [[1.702, 2.214, 12.52], [0.029, 0.477, 6.159], [5.509, 3.248, 12.196], [1.266, 1.253, 9.774], [0.359, 4.674, 5.52], [7.958, 2.394, 11.062], [9.82, 3.483, 7.542], [8.444, 9.99, 9.62], [0.684, 6.24, 7.729], [7.718, 9.945, 13.443], [0.181, 1.954, 5.508], [3.672, 9.9, 7.811], [6.478, 9.117, 11.113], [10.15, 7.222, 5.531], [4.352, 3.988, 9.446], [7.643, 7.976, 5.609], [10.277, 6.252, 9.099], [6.54, 6.491, 7.407], [8.519, 3.264, 5.239], [5.429, 1.793, 13.081], [1.996, 7.763, 11.419], [5.299, 6.483, 8.419], [2.772, 0.63, 7.21], [0.445, 5.274, 10.198], [6.957, 10.279, 10.133], [7.267, 3.893, 7.461], [9.726, 9.904, 8.68], [1.379, 4.02, 10.407], [4.418, 3.445, 7.91], [9.18, 8.419, 6.035], [9.658, 9.838, 5.36], [4.358, 3.107, 6.34], [4.987, 6.878, 5.328], [2.139, 1.494, 8.438], [9.114, 6.346, 13.472], [1.559, 10.446, 6.367], [2.006, 1.232, 11.258], [0.732, 6.16, 6.099], [6.57, 6.749, 5.818], [5.146, 7.924, 9.038], [3.713, 6.039, 5.991], [9.44, 8.628, 7.654], [3.912, 6.239, 7.595], [4.8, 3.06, 10.723], [4.571, 9.413, 9.051], [4.534, 7.552, 12.365], [8.556, 4.02, 8.416], [9.779, 0.637, 7.604], [4.87, 4.538, 12.937], [5.005, 1.253, 15.557], [2.232, 6.563, 5.598], [9.294, 1.63, 11.512], [5.323, 5.303, 9.526], [10.41, 9.328, 12.095], [8.835, 7.902, 19.967], [0.374, 7.89, 11.549], [7.074, 5.351, 5.168], [8.817, 5.601, 8.739], [8.303, 3.193, 9.731], [9.993, 3.36, 5.931], [10.253, 7.629, 10.014], [0.582, 2.723, 9.846], [3.708, 4.437, 5.643], [0.528, 10.308, 9.588], [3.584, 1.677, 6.251], [7.116, 3.43, 12.013], [7.146, 3.866, 5.837], [2.793, 4.31, 9.708], [3.742, 9.455, 10.435], [5.867, 10.371, 8.946], [3.347, 8.578, 11.753], [5.812, 2.971, 5.606], [2.828, 0.073, 18.657], [0.366, 6.083, 24.396], [7.369, 6.083, 24.389], [3.869, 9.964, 22.918], [5.618, 2.129, 24.019], [7.368, 9.966, 22.92], [5.618, 3.599, 22.626], [9.12, 6.128, 22.433], [9.117, 2.128, 24.025], [7.434, 2.273, 20.01], [7.239, 8.957, 19.321], [6.073, 7.056, 14.53], [0.393, 8.56, 19.09], [5.62, 6.127, 22.433], [9.119, 3.6, 22.635], [4.187, 1.04, 17.387], [3.729, 6.557, 18.922], [7.044, 7.706, 17.487], [9.278, 1.268, 20.08], [7.369, 4.714, 22.916], [7.364, 3.276, 24.446], [0.371, 4.867, 20.844], [0.369, 4.716, 22.921], [3.78, 8.755, 19.151], [3.868, 9.971, 20.849], [0.339, 6.604, 19.152], [7.331, 3.382, 18.041], [1.188, 1.336, 15.391], [7.328, 5.107, 20.758], [10.132, -0.05, 14.944], [2.115, 0.88, 22.436], [2.117, 8.852, 22.635], [2.37, 0.968, 20.393], [8.527, 5.401, 18.46], [8.718, -0.091, 18.668], [0.366, 9.966, 22.922], [5.62, 0.876, 22.436], [5.497, 5.838, 20.211], [2.114, 6.131, 22.438], [5.418, 9.566, 14.286], [3.868, 4.715, 22.917], [0.458, 1.679, 13.442], [3.87, 6.081, 24.392], [2.501, 2.17, 16.946], [9.117, 8.851, 22.63], [3.869, 3.274, 24.444], [7.345, -0.235, 20.828], [5.619, 8.849, 22.629], [5.72, 1.211, 20.279], [0.79, 2.092, 19.824], [5.582, 2.204, 18.2], [0.368, 0.834, 24.396], [9.331, 2.823, 18.577], [9.2, 5.928, 20.275], [2.118, 2.128, 24.022], [0.31, 10.149, 20.573], [7.367, 8.525, 24.446], [0.365, 8.526, 24.447], [5.577, -0.262, 18.877], [3.82, 4.979, 20.848], [2.057, 5.934, 20.167], [2.117, 7.379, 24.023], [3.869, 8.523, 24.446], [0.368, 3.276, 24.449], [2.125, 8.013, 20.173], [7.368, 0.834, 24.395], [4.361, 9.389, 16.979], [3.867, 0.832, 24.391], [2.118, 3.601, 22.633], [9.118, 0.88, 22.439], [5.619, 7.377, 24.019], [9.117, 7.378, 24.019], [10.44, 6.779, 12.649], [8.327, 1.908, 13.96], [0.813, 2.936, 17.952], [2.593, -0.15, 15.368], [7.794, 4.713, 16.263], [2.623, 7.16, 14.39], [5.863, 8.41, 16.028], [3.912, 5.21, 17.393], [3.985, 4.559, 15.558], [6.503, 8.273, 12.839], [5.662, 7.823, 19.931], [3.996, 0.532, 13.865], [8.581, 6.551, 16.816], [9.231, 10.178, 16.702], [4.304, 7.025, 16.395], [6.821, 0.883, 14.725], [7.301, 9.966, 16.15], [9.716, 8.305, 17.319], [9.474, 0.299, 12.959], [2.741, 2.083, 13.795], [2.109, 4.553, 18.362], [3.926, 2.111, 20.331], [4.292, 6.006, 14.144], [1.614, 3.733, 12.012], [9.076, 7.05, 14.982], [2.743, 8.384, 15.919], [5.692, 4.835, 18.391], [0.326, 0.799, 17.22], [7.878, 6.898, 12.58], [0.175, 3.17, 15.944], [7.719, 2.179, 16.404], [9.216, 4.739, 13.678], [8.835, 3.464, 15.095], [6.884, 1.219, 10.821], [3.02, 9.713, 12.852], [1.939, 8.371, 17.691]]}, "run_times": ["melt and quench of 2 cells with the learned potential PET-MAD, 64 runs (180 atoms): 2,368 to 6,278 s each on 4 vCPUs (AMD EPYC, Intel Xeon).", "r²SCAN relaxation, 126 runs (180 atoms): 95 to 953 s each on 16 vCPUs (AMD EPYC, Intel Xeon).", "HSE06 single point, 4 runs (180 atoms): 495 to 912 s each on 16 vCPUs (AMD EPYC, Intel Xeon)."]}